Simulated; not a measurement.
{"formula": "HfNbSnC", "space_group": "P6_3mc", "property": "Bader charges", "method": {"name": "r²SCAN, with Bader's analysis of the density", "program": "our DFT code", "known_error": "In our tests on over 100 crystals, our DFT code's and VASP's mean charges of an element differed by 0.01 e in the median, and by about 0.3 e at most, in perchlorates, where our DFT code's match a calculation with all the electrons."}, "notes": ["A Bader charge is not an oxidation state: in a salt it's usually smaller, and in an alloy it also counts how the atoms share the space.", "Our own script averages the atoms' charges, and gives any maximum of the density on a bond between two like atoms of a non-metal or metalloid to those atoms.", "Electrons between the atoms, as in an electride, count as an atom's unless the density has a maximum there.", "The values leave out spin–orbit coupling.", "The remaining notes are on the crystal's structure and ground state.", "r²SCAN puts grey tin, the reference for Sn, about 0.1 eV per atom too far below white tin, the metal (against the real difference in Mehl et al., arXiv:2010.07168). So a metal's formation energy can be about 0.1 eV too high for each Sn atom, as our fit to measured intermetallics also finds, with a wide scatter. That changes its energy above the hull only where elemental Sn is a competing phase."], "structure": {"cell": {"a": 3.262, "c": 14.294}, "sites": [["Hf", "2b", "1/3", "2/3", 0], ["Nb", "2b", "1/3", "2/3", 0.3295], ["Sn", "2b", "1/3", "2/3", 0.6687], ["C", "2a", 0, 0, 0.4136]], "relaxed_in": "r²SCAN", "starting_structure": "a calculated one from the Open Quantum Materials Database"}, "values": {"mean_charges_e": {"Hf": 1.61, "Nb": 1.26, "Sn": -0.82, "C": -2.06}, "mean_basin_volumes_Å3": {"Hf": 13.5, "Nb": 14.2, "Sn": 25.3, "C": 12.8}}, "ground_state": {"method": "r²SCAN", "program": "our DFT code", "energy_above_hull_meV_per_atom": 18, "magnetic_order": "none"}, "run_times": {"this_property": ["Our DFT code, r²SCAN single point with Bader charges (8 atoms, 900 k-points): 50 s on 4 vCPUs (Intel Xeon)."]}}